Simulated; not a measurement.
{"formula": "Sr5In2Sn", "space_group": "I4/mcm", "property": "a calculation that gave no result", "of": {"calculation": "magnetocrystalline anisotropy", "settings": {"functional": "r2SCAN", "self-consistent": false}}, "method": {"name": "magnetocrystalline anisotropy, for the crystal as relaxed in r²SCAN", "program": "dft"}, "caution": "The crystal's structure or ground state is in some doubt; see the notes after the results.", "structure": {"cell": {"a": 8.726, "c": 16.307}, "sites": [["Sr", "4c", 0, 0, 0], ["Sr", "16l", 0.1785, 0.6785, 0.1442], ["In", "8h", 0.386, 0.886, 0], ["Sn", "4a", 0, 0, 0.25]], "relaxed_in": "r²SCAN", "starting_structure": "a calculated one from the Alexandria database"}, "ground_state": {"method": "r²SCAN", "program": "dft", "energy_above_hull_meV_per_atom": 37, "magnetic_order": "ferromagnetic", "kind_of_order_is_decided_in_this_method": false}, "notes_on_the_results": {"notes": ["The anisotropy is not settled, since the spins' response to spin–orbit coupling could not be solved.", "The remaining notes are on the crystal's structure and ground state.", "The magnetic order is undecided, since a rougher run with opposed spins, which are slight within the atomic spheres, ended near or below parallel spins and wasn't followed up. DFT often gives a metal weak moments that the real one lacks, so this one's may not be real."]}, "run_times": {"this_calculation": ["r²SCAN single point with force-theorem magnetic anisotropy, stopped by an error (16 atoms, 75 k-points, spin-polarised): 71 s on 16 vCPUs (AMD EPYC)."]}}